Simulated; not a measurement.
{"formula": "Ba3InGaGe2", "space_group": "Imm2", "property": "plasma frequency and Fermi velocity", "method": {"name": "r²SCAN", "program": "The DFT code and BoltzTraP2 26.3.1", "known_error": "In our tests on 28 metals, its plasma frequencies missed the measured ones by 13% in the median and were mostly too high, most of all in the magnets Fe and FeSn, at 1.7 and 2.6 times the measured."}, "notes": ["BoltzTraP2 interpolated the bands from 433 irreducible k-points. The sums over the Fermi surface are at 300 K, without spin–orbit coupling. The plasma frequency is Drude's, unscreened. All electrons are taken to have one mean free path λ, which isn't calculated. Correlations that make electrons heavier are left out."], "values": {"plasma_frequency_eV": 2.14, "rms_fermi_velocity_1e5_m_per_s": 3.88, "resistivity_times_mean_free_path_1e-16_ohm_m2": 43.9, "lowest_plasma_frequency_eV": 0.7, "highest_plasma_frequency_eV": 2.96, "resistivity_times_mean_free_path_along_best_axis_1e-16_ohm_m2": 24.0, "resistivity_times_mean_free_path_along_worst_axis_1e-16_ohm_m2": 394}, "structure": {"cell": {"a": 4.428, "b": 5.134, "c": 20.288}, "sites": [["Ba", "2a", 0, 0, 0], ["Ba", "2a", 0, 0, 0.3674], ["Ba", "2b", 0, 0.5, 0.6781], ["In", "2b", 0, 0.5, 0.2449], ["Ga", "2b", 0, 0.5, 0.1147], ["Ge", "2a", 0, 0, 0.5462], ["Ge", "2a", 0, 0, 0.8229]], "relaxed_in": "r²SCAN", "starting_structure": "a calculated one from the Open Quantum Materials Database"}, "ground_state": {"method": "r²SCAN", "program": "dft", "energy_above_hull_meV_per_atom": 23, "magnetic_order": "none"}, "notes_on_the_results": {"notes": ["The plasma frequency is 2.96 eV along a, 2.12 along b and 0.70 along c, with a root mean square of 2.14. On their own k-mesh, these sums have 0.38 states per eV and atom at the Fermi level.", "The resistivity times λ is 24.0 × 10⁻¹⁶ Ω m² along a, 41.5 along b and 394 along c, with a harmonic mean of 43.9."]}, "run_times": {"this_property": ["r²SCAN single point with band energies (7 atoms, 200 k-points, bands at 73 k-points): 24 s on 4 vCPUs (AMD EPYC).", "r²SCAN single point with band energies, 4 runs (7 atoms, 200 k-points): from 13 s (bands at 192 k-points) to 20 s (bands at 320 k-points) on 16 vCPUs (AMD EPYC), summing to 72 s.", "BoltzTraP2, band interpolation and Boltzmann transport, 3 runs (7 atoms, 3 bands): from 2 s (73 irreducible k-points) to 3 s (433 irreducible k-points) on 4 vCPUs (Intel Xeon), summing to 8 s.", "Together these used 21 vCPU-minutes."]}}